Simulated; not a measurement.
{"formula": "TaB", "space_group": "Cmcm", "property": "optical response and colour of a metal", "method": {"name": "r²SCAN", "program": "dft", "known_error": "In our tests on 21 metals, its reflectance near 633 nm missed the measured one by 4 percentage points in the median, but by 19 to 28 in copper, TiN and AuAl₂, and in an earlier test by 38 in VN."}, "notes": ["The spectrum is that of independent particles, without local fields or spin–orbit coupling. The free electrons' damping isn't calculated, but taken as 0.1 eV. The transitions between bands are smeared by 0.1 eV, and their lifetimes, which would smooth peaks and dips, are left out.", "A reflectance is a flat surface's at normal incidence, and the colour is that of its mirror reflection in daylight. They and ε are means over polarisations. The film is free-standing and has that mean ε, and the sunlight is AM1.5G. The sphere is far smaller than the wavelength, and a value for a range is a mean over photon energy.", "The lowest plasmon is taken as the first energy at which ε₁ rises through zero with an ε₂ under 2, or under 5 if that zero is sharp. The strongest peak of energy loss can lie far higher. Over 8 eV ε₁ often grazes zero, so the plasmon can be many eV wide, and another zero could have counted. Its energy hasn't been tested against measurement."], "structure": {"cell": {"a": 3.279, "b": 8.683, "c": 3.155}, "sites": [["Ta", "4c", 0, 0.1455, 0.25], ["B", "4c", 0, 0.44, 0.25]], "relaxed_in": "r²SCAN", "starting_structure": "a measured one from the Crystallography Open Database"}, "values": {"unscreened_plasma_energy_of_free_electrons_eV": 5.13, "least_unscreened_plasma_energy_over_polarisations_eV": 4.42, "polarisation_of_plasmon_and_onset": "along c", "lowest_plasmon_eV": 23.39, "interband_onset_eV": null, "reflectance_percent": {"450 nm": 45, "550 nm": 54, "633 nm": 56, "650 nm": 56}, "permittivity_at_633_nm": {"ε1": -0.6, "ε2": 22}, "interband_ε2": {"0.5 eV": 30, "0.75 eV": 35, "1 eV": 34, "1.25 eV": 31, "1.5 eV": 29, "2 eV": 21, "3 eV": 12, "5 eV": 13}, "plasmonic_quality_−ε1/ε2_at_633_nm": 0.03, "colour_CIELAB": {"L*": 78, "a*": -1, "b*": 8, "C*": 8}, "sunlight_absorbed_by_an_opaque_piece_percent": 42, "daylight_through_a_10_nm_film_percent": 24, "width_of_hyperbolic_range_eV": 0.0, "absorption_of_a_small_sphere_in_water_um2_per_um3": {"400 to 700 nm": 15, "700 to 1350 nm": 4.6}, "mean_interband_ε2_from_800_to_2500_nm": 32}, "ground_state": {"method": "r²SCAN", "program": "dft", "energy_above_hull_meV_per_atom": 0, "magnetic_order": "none"}, "notes_on_the_results": {"notes": ["The free electrons' plasma energy is 5.13 eV (4.4 along a, 5.4 along b and 5.5 along c). The plasmon is given for light polarised along c, where the crystal conducts best. That polarisation's ε₁ first rises through zero at 2.73 eV, but with an ε₂ of 10 that is too damped to count as a plasmon. The lowest zero that is sharp, or has little loss, is the plasmon at 23.39 eV.", "Up to 8 eV, the mean ε₂ of the transitions between bands has a local peak of 35 at 0.8 eV. For light polarised along c, the ε₂ of the transitions between bands is already over 1 at 0.3 eV, the lowest energy that is looked at, so no onset is given. A clear window, in which it stays under 1 just above the plasmon, is looked for only where the plasmon lies under 5 eV.", "At 633 nm, by axis, ε is 0.48 + 24i along a, 2.0 + 22i along b and −4.2 + 20i along c. Depending on the polarisation, it reflects 56% along a, 54% along b and 58% along c, a contrast of 4 points.", "The absorption of a small sphere of it in water has no strong, clear peak between 0.5 and 5 eV, but rises to 36 μm² per μm³ by 5 eV. The sphere's plasmon needs ε₁ near −3.5 and a small ε₂.", "From 0.67 eV to 2.73 eV, ε₁ is negative for one polarisation and positive for another, and that is the widest of several such stretches. But to count as hyperbolic it has to be larger in size than ε₂ in both, and no such range is 0.05 eV wide. Within that stretch it comes nearest at 1.02 eV, where ε is 10 + 36i along a, −3.5 + 32i along b and −11 + 39i along c."]}, "run_times": {"this_property": ["r²SCAN single point with independent-particle optics (4 atoms, 1,350 k-points, 26 empty bands): 9.5 min on 4 vCPUs (Intel Xeon)."]}}